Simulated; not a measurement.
{"series": "Loss of Cl from InClₙ as a radical, in the gas", "what_changes": "the number of ligands, n", "about": "These values are gathered from the members' own records, and the series may have further members that aren't given here. A pair of members is compared in the methods that have both. The methods disagree on it if two put it in opposite orders, each by more than any stated margin, and it's otherwise too close to tell if one is within that margin. Signs are counted likewise. A percentage is null where the mean size is within the margin. Agreement between methods doesn't show that they're right.", "quantities": [{"quantity": "the reaction's enthalpy at 298 K, in kJ/mol", "methods_and_checks": ["Single points, in Gaussian bases, on PBE0-D3(BJ) structures, with shared vibrational and spin–orbit terms. CCSD(T) is in a triple-zeta basis, with MP2's correction to quadruple zeta. A member may never have been made. The check that follows covers only the members that are marked as within it. On 36 measured main-group bond enthalpies (nearly all to H, halogens or alkyls, and none of them to Ga or In), ωB97M-V is off by a mean of 10 kJ/mol (3.1%), and passes the marks that were set beforehand."], "members": [{"member": "InCl3", "ωB97M-V": 361.9, "PBE0-D3(BJ)": 352.0, "r²SCAN-D4": 352.8, "ωB97M(2)": 360.0, "CCSD(T)": 353.5}, {"member": "InCl2", "ωB97M-V": 185.8, "PBE0-D3(BJ)": 191.1, "r²SCAN-D4": 202.6, "ωB97M(2)": 179.6, "CCSD(T)": 165.3}], "agreement": {"margin": 4.0, "all methods": {"on_each_member's_sign": {"agree": 2, "disagree": 0}, "on_each_pair's_order": {"agree": 1, "disagree": 0}}, "PBE0-D3(BJ) against ωB97M-V": {"on_each_member's_sign": {"agree": 2, "disagree": 0}, "on_each_pair's_order": {"agree": 1, "disagree": 0}, "mean_difference": -2.3, "mean_absolute_difference_as_percent_of_the_mean_size": 2.8, "mean_absolute_difference_in_changes_between_members_as_percent_of_their_mean_size": 8.6}, "r²SCAN-D4 against ωB97M-V": {"on_each_member's_sign": {"agree": 2, "disagree": 0}, "on_each_pair's_order": {"agree": 1, "disagree": 0}, "mean_difference": 3.85, "mean_absolute_difference_as_percent_of_the_mean_size": 4.7, "mean_absolute_difference_in_changes_between_members_as_percent_of_their_mean_size": 14.7}, "ωB97M(2) against ωB97M-V": {"on_each_member's_sign": {"agree": 2, "disagree": 0}, "on_each_pair's_order": {"agree": 1, "disagree": 0}, "mean_difference": -4.05, "mean_absolute_difference_as_percent_of_the_mean_size": 1.5, "mean_absolute_difference_in_changes_between_members_as_percent_of_their_mean_size": 2.4}, "CCSD(T) against ωB97M-V": {"on_each_member's_sign": {"agree": 2, "disagree": 0}, "on_each_pair's_order": {"agree": 1, "disagree": 0}, "mean_difference": -14.4, "mean_absolute_difference_as_percent_of_the_mean_size": 5.3, "mean_absolute_difference_in_changes_between_members_as_percent_of_their_mean_size": 6.9}}}, {"quantity": "the length of the bond that breaks, in Å", "methods_and_checks": ["Relaxed in PBE0-D3(BJ), in the DFT code. On 33 measured gas-phase bond lengths, PBE0-D3(BJ) is off by a mean of 0.009 Å (0.5%), and passes the marks that were set beforehand."], "members": [{"member": "InCl3", "PBE0-D3(BJ)": 2.295}, {"member": "InCl2", "PBE0-D3(BJ)": 2.352}]}]}